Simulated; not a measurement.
{"material": "amorphous In₄₈Hf₂₄Sn₁₆W₁₂ oxide", "family": "amorphous oxide semiconductors", "design": {"base": "In", "second": "Sn", "second_percent": 16, "third": "W", "third_percent": 12, "fourth": "Hf", "fourth_percent": 24}, "nominal_atomic_percent": {"Hf": 8.33, "In": 16.67, "O": 65.28, "Sn": 5.56, "W": 4.17}, "method": "One cell of this glass, which learned potentials quenched from the melt and DFT then relaxed. One cell's values scatter about the glass's. Springs kept the hot anions from pairing. So fast a quench leaves more disorder than a real glass has, and the composition may really crystallise or unmix. VASP then calculated the cells in r²SCAN+rVV10 at one k-point, without spin. A cell counts as relaxed if no force is over 0.15 eV/Å. A learned potential proposes how the ions follow a strain or a field, and directions in which it slides are pinned. That can leave one cell's modulus a fifth too high. The moduli are Voigt's averages, an upper bound. Neighbours are counted within 1.32 times the cation's usual distance to its three nearest anions, and their means are over the cations. The mean bond length averages each kind of bond's median. The formation energy is from the elements' crystals and molecules, whose runs had their own cutoff and k-meshes, with no correction. The electrons' responses are plain r²SCAN's. The spectrum is of independent electrons on a finer mesh, with the empty bands raised by HSE06's shift. Tauc's line is fitted where α is 30,000 to 200,000 per cm, and no gap is given where it ends well below the cells' lowest transitions. The index is at 633 nm, from ε∞ in a finite field, with that spectrum's dispersion.", "check_against_measurements": {"summary": "Against measurements on dense films and bulk glasses of oxides and oxynitrides, this method's mean error, and its root-mean-square error in a change, were: density 1% low and 5% (45 cases); Young's modulus 18% low and 21% (29 cases); index 1% high and 3% (34 cases); dielectric constant κ 3% low and 37% (76 cases); Tauc gap 13% low and 23% (31 cases, and 1 with no value). Over amorphous materials of all sorts, they were 1% high and 2% for 50 bond lengths, and 1% high and 13% for 53 coordination numbers. No formation energy or thermal conductivity was compared.", "properties": {"density": {"bar": "met", "least_change_taken_as_resolved": "12%"}, "Young's modulus": {"bar": "missed, with an error in a change of 21% (23% among films), against a bar of 11% and 64% for predicting no change", "least_change_taken_as_resolved": "26%"}, "refractive index": {"bar": "missed, with an error in a change of 4.1% among films, against a bar of 3.5% and 19% for predicting no change", "least_change_taken_as_resolved": "7%"}, "dielectric constant κ": {"bar": "missed, with an error in a change of 37% (45% among films), against a bar of 15% and 90% for predicting no change", "least_change_taken_as_resolved": "57%"}, "mean bond length": {"bar": "missed, with an error in a change of 2.7% among films, against a bar of 2% and 22% for predicting no change", "least_change_taken_as_resolved": "4%"}, "mean coordination number": {"bar": "missed, with an error in a change of 13% (15% among films), against a bar of 10% and 69% for predicting no change", "least_change_taken_as_resolved": "17%"}}}, "atoms_in_the_cell": {"Hf": 8, "In": 18, "O": 67, "Sn": 6, "W": 4}, "density_g_per_cm3": 7.32, "youngs_modulus_gpa": 117.119, "mean_coordination": 5.806, "mean_bond_length_angstrom": 2.091, "formation_energy_ev_per_atom": -2.308, "static_dielectric_constant": 16.389, "refractive_index": 2.054, "tauc_gap_ev": 3.546, "bulk_modulus_gpa": 106.595, "shear_modulus_gpa": 44.468, "electronic_dielectric_constant": 4.049, "hse06_gap_between_levels_at_gamma_ev": 3.407, "failures": [], "structure_from_the_learned_potential": {"cubic_cell_side_angstrom": 11.142, "positions_angstrom": {"Hf": [[9.913, 5.017, 4.686], [3.869, 1.442, 3.029], [1.56, 7.186, 0.524], [2.497, 7.909, 8.417], [5.48, 10.687, 8.082], [5.269, 6.56, 6.826], [8.305, 7.651, 6.203], [6.588, 9.77, 2.22]], "In": [[9.068, 1.465, 0.89], [4.253, 3.995, 5.022], [4.972, 2.836, 8.412], [10.912, 9.587, 6.916], [10.28, 4.986, 0.567], [5.786, 1.551, 0.365], [3.429, 9.819, 1.315], [1.127, 9.787, 3.603], [7.663, 3.109, 3.246], [6.502, 0.948, 5.381], [4.593, 6.546, 2.995], [2.523, 11.023, 9.244], [8.142, 7.143, 9.884], [6.448, 4.674, 0.278], [4.373, 9.164, 4.971], [10.041, 9.168, 1.098], [7.725, 10.337, 10.055], [7.542, 4.165, 6.995]], "O": [[1.286, 5.172, 0.93], [6.644, 1.996, 7.287], [7.672, 10.998, 0.937], [3.115, 2.213, 4.812], [1.377, 9.627, 8.255], [6.329, 8.15, 6.138], [5.256, 9.048, 0.684], [7.317, 2.811, 1.229], [6.313, 5.449, 2.358], [9.65, 5.749, 6.554], [5.123, 5.888, 4.906], [1.096, 8.79, 5.419], [9.684, 7.995, 7.804], [0.031, 3.564, 4.595], [2.866, 7.591, 3.932], [4.271, 4.741, 11.084], [5.311, 4.334, 6.924], [2.566, 5.287, 5.569], [1.185, 6.919, 7.112], [4.006, 9.463, 8.657], [10.572, 2.884, 0.553], [6.101, 3.122, 10.069], [1.081, 1.556, 9.455], [0.337, 4.305, 8.385], [4.258, 2.611, 1.466], [8.626, 1.135, 9.697], [1.757, 1.63, 2.603], [9.138, 8.902, 10.41], [9.578, 5.651, 9.648], [9.058, 2.972, 7.756], [7.25, 10.69, 3.891], [3.495, 7.834, 6.409], [4.237, 6.772, 8.616], [5.109, 0.186, 1.986], [10.283, 0.351, 7.64], [3.967, 1.006, 8.242], [5.834, 0.224, 9.957], [7.224, 6.196, 7.496], [9.284, 4.814, 2.72], [8.552, 1.076, 5.782], [3.153, 10.529, 3.513], [6.263, 6.543, 10.515], [8.53, 6.782, 4.397], [2.195, 3.057, 0.118], [10.736, 7.162, 1.052], [9.231, 9.422, 5.633], [8.309, 5.751, 0.58], [0.199, 0.272, 4.794], [8.008, 8.36, 1.91], [2.968, 8.303, 10.542], [10.248, 9.77, 3.038], [7.549, 10.797, 7.817], [1.079, 6.922, 9.617], [3.282, 6.465, 1.391], [5.054, 10.785, 6.046], [1.557, 8.943, 1.678], [8.117, 3.993, 5.022], [3.004, 3.648, 8.426], [10.722, 0.121, 0.638], [1.242, 2.172, 6.708], [2.575, 0.211, 0.153], [9.089, 1.538, 3.058], [0.347, 6.374, 4.369], [6.53, 8.808, 9.122], [3.447, 4.43, 2.947], [5.374, 8.498, 3.294], [5.632, 2.368, 4.057]], "Sn": [[9.273, 11.029, 4.283], [1.014, 1.522, 0.607], [8.061, 6.46, 2.46], [10.757, 6.266, 8.223], [1.12, 2.011, 4.595], [4.98, 7.989, 10.131]], "W": [[8.73, 1.191, 7.834], [1.816, 6.886, 5.25], [3.053, 4.341, 1.13], [1.41, 2.924, 8.284]]}}, "structure_relaxed_by_dft": {"cubic_cell_side_angstrom": 11.091, "positions_angstrom": {"Hf": [[9.876, 5.018, 4.639], [3.822, 1.453, 3.0], [1.541, 7.146, 0.531], [2.485, 7.875, 8.379], [5.496, 10.682, 8.009], [5.252, 6.566, 6.824], [8.259, 7.721, 6.149], [6.553, 9.732, 2.215]], "In": [[9.018, 1.462, 0.868], [4.298, 3.982, 4.991], [4.97, 2.837, 8.359], [10.878, 9.591, 6.899], [10.234, 4.952, 0.525], [5.754, 1.533, 0.34], [3.406, 9.763, 1.352], [1.092, 9.73, 3.598], [7.597, 3.15, 3.222], [6.423, 0.95, 5.32], [4.587, 6.497, 2.964], [2.55, 10.943, 9.249], [8.05, 7.09, 9.741], [6.429, 4.639, 0.264], [4.328, 9.115, 4.942], [10.0, 9.121, 1.082], [7.695, 10.232, 10.032], [7.671, 4.376, 6.998]], "O": [[1.285, 5.141, 0.97], [6.444, 1.621, 7.363], [7.666, 10.921, 0.948], [3.123, 2.216, 4.8], [1.353, 9.574, 8.26], [6.273, 8.167, 6.097], [5.227, 9.028, 0.689], [7.269, 2.785, 1.219], [6.32, 5.378, 2.374], [9.564, 5.659, 6.553], [5.126, 5.89, 4.905], [1.128, 8.765, 5.429], [9.681, 7.953, 7.724], [0.04, 3.566, 4.593], [2.859, 7.561, 3.9], [4.244, 4.699, 10.946], [5.45, 4.331, 6.908], [2.567, 5.227, 5.492], [1.207, 6.831, 7.087], [3.999, 9.417, 8.569], [10.516, 2.872, 0.529], [6.126, 3.1, 9.994], [1.081, 1.491, 9.426], [0.317, 4.228, 8.387], [4.196, 2.593, 1.397], [8.563, 1.088, 9.68], [1.735, 1.701, 2.59], [9.113, 8.8, 10.346], [9.485, 5.575, 9.554], [8.837, 2.94, 7.794], [7.208, 10.643, 3.89], [3.474, 7.757, 6.384], [4.213, 6.718, 8.601], [5.109, 0.217, 2.004], [10.244, 0.407, 7.595], [3.914, 1.026, 8.231], [5.8, 0.169, 9.928], [7.214, 6.338, 7.585], [9.252, 4.788, 2.699], [8.471, 1.104, 5.769], [3.113, 10.508, 3.484], [6.206, 6.537, 10.551], [8.489, 6.784, 4.382], [2.158, 3.067, 0.018], [10.673, 7.097, 1.077], [9.204, 9.431, 5.597], [8.272, 5.71, 0.548], [0.197, 0.285, 4.787], [7.973, 8.329, 1.888], [2.927, 8.307, 10.494], [10.176, 9.736, 3.026], [7.603, 10.594, 7.789], [1.063, 6.862, 9.587], [3.313, 6.437, 1.323], [4.967, 10.738, 5.99], [1.524, 8.882, 1.683], [8.069, 4.007, 5.007], [3.029, 3.69, 8.347], [10.682, 0.114, 0.644], [1.256, 2.159, 6.699], [2.592, 0.222, 0.209], [9.036, 1.57, 3.039], [0.327, 6.385, 4.359], [6.491, 8.736, 9.075], [3.487, 4.417, 2.908], [5.339, 8.457, 3.27], [5.589, 2.392, 4.013]], "Sn": [[9.227, 11.032, 4.254], [1.011, 1.524, 0.589], [8.049, 6.439, 2.418], [10.717, 6.214, 8.193], [1.13, 2.015, 4.608], [4.938, 7.967, 10.099]], "W": [[8.629, 1.134, 7.806], [1.826, 6.845, 5.234], [3.059, 4.307, 1.079], [1.452, 2.89, 8.29]]}}, "run_times": ["melt and quench on the learned potential PET-MAD-S 1.6 (with VASP's single points, to correct its pressure), 6 runs (98 to 103 atoms): 2,753 to 8,317 s each on 16 vCPUs (AMD EPYC).", "r²SCAN+rVV10 relaxation in VASP, 6 runs (98 to 103 atoms): 723 to 5,369 s each on 16 vCPUs (AMD EPYC, Intel Xeon).", "r²SCAN response to a field in VASP, 4 runs (98 to 103 atoms): 1,080 to 2,722 s each on 16 vCPUs (AMD EPYC, Intel Xeon).", "r²SCAN+rVV10 force constants in VASP, 4 runs (98 to 103 atoms): 865 to 1,079 s each on 16 vCPUs (AMD EPYC).", "r²SCAN+rVV10 elastic constants in VASP, 6 runs (98 to 103 atoms): 1,151 to 2,389 s each on 16 vCPUs (AMD EPYC, Intel Xeon).", "HSE06 levels in VASP, 4 runs (98 to 103 atoms): 258 to 331 s each on 16 vCPUs (AMD EPYC, Intel Xeon).", "r²SCAN optical spectrum in VASP, 4 runs (98 to 103 atoms): 1,848 to 3,591 s each on 16 vCPUs (AMD EPYC, Intel Xeon)."]}